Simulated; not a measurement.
{"formula": "AmICl", "space_group": "Pnma", "property": "effective masses", "method": {"name": "r²SCAN+rVV10 without spin–orbit coupling or phonons, as the bare bands' conductivity masses, averaged over each edge's carriers at 300 K", "program": "The DFT code and BoltzTraP2 26.3.1"}, "notes": ["A carrier's mass is the harmonic mean over directions.", "The distance to the next band is the least at one k-point, among the states within 0.1 eV of the edge.", "A density-of-states mass is that of one band with both spins which would hold as many carriers.", "The moments are held in their order, which a real crystal may have lost at 300 K. Another order, even of nearly the same energy, can halve or double a heavy mass.", "Values are capped at 50 mₑ. A heavier mass is only rough, and the interpolation's noise can make it far too light.", "In reality an actinide's 5f bands are much changed by spin–orbit coupling and by correlation, which are left out, so the figures for any edge that is made of them are only a rough guide.", "The remaining notes are on the crystal's structure and ground state.", "Nearly all the compounds of Am from which the hull is built are copies of like elements' compounds, so a missing competing phase is likelier than usual.", "In our tests against measurement, r²SCAN bound trivalent americium too weakly, by about 0.8 eV for each Am atom, and tetravalent by 0.4. So it can make americium divalent where it really isn't.", "r²SCAN puts the filled 5f levels of americium too high and the empty ones too low, so the real gap may be much wider than r²SCAN's, as it was by 1.5 to 2 eV in our tests of three dioxides.", "The ground state's two gaps alone don't show whether spin–orbit coupling has inverted the bands.", "With spin–orbit coupling a gap in r²SCAN+rVV10 is usually too narrow, unless the bands are inverted, so it needn't be nearer the real one than the gap without.", "r²SCAN+rVV10 can choose the wrong magnetic order, or give one to a crystal that really has none."], "caution": "Some of these results are doubtful; see the notes after them.", "structure": {"cell": {"a": 8.086, "b": 4.625, "c": 9.335}, "sites": [["Am", "4c", 0.2189, 0.25, 0.125], ["I", "4c", 0.4729, 0.25, 0.8319], ["Cl", "4c", 0.3571, 0.25, 0.436]], "relaxed_in": "r²SCAN+rVV10", "starting_structure": "a guess, made by putting other elements into another crystal's structure, with its cell estimated from like compounds, by learned potentials and a fit to DFT's volumes"}, "values": {"electron_mass_mₑ": 0.51, "electron_masses_by_direction_mₑ": {"along b": 0.47, "along a": 0.5, "along c": 0.55}, "electron_density_of_states_mass_mₑ": 0.32, "effective_density_of_conduction_states_at_300_K_per_cm3": 4.5e+18, "conduction_bottom_at": "Γ", "distance_to_the_next_conduction_band_of_its_spin_eV": 0.65, "distance_to_the_conduction_bottom_of_the_other_spin_eV": 0.42, "hole_mass_mₑ": 41, "hole_masses_by_direction_mₑ": {"along b": 22, "along a": "over 50", "along c": "over 50"}, "hole_density_of_states_mass_mₑ": 19, "effective_density_of_valence_states_at_300_K_per_cm3": 2.1e+21, "valence_top_at": "Γ", "distance_to_the_next_valence_band_of_its_spin_eV": 0.0, "distance_to_the_valence_top_of_the_other_spin_eV": 2.64}, "ground_state": {"method": "r²SCAN+rVV10", "program": "dft", "energy_above_hull_meV_per_atom": 0, "magnetic_order": "ferromagnetic"}, "notes_on_the_results": {"notes": ["Spin–orbit coupling, which is left out, takes much of r²SCAN+rVV10's gap, so the real masses may be far from these, and even several times lighter.", "Holes, whose edge lies at Γ: 21.5 mₑ along b, 73 along a and 74 along c, with a harmonic mean of 40.7. Their density-of-states mass, that of one band with both spins which would hold as many carriers as all their valleys do, is 19.3 mₑ. At the edge's own wavevector, the next band of its spin lies 0.03 eV lower. Among the states within 0.1 eV of the edge, that vertical distance falls to zero. The other spin's edge lies about 2.64 eV lower.", "The gap of these bands, 0.97 eV, is well under HSE06's, 2.11, so their edges may be other states than the real ones, or have other shapes.", "The interpolation failed our checks on a uniform k-mesh of 168 points, so these masses are from one of 420, with any finer points near the band edges."], "on_the_method": {"known_error": "We have no test on magnets or on bands as narrow as its holes', whose masses depend strongly on the functional, and whose real carriers often hop as small polarons."}}, "run_times": {"this_property": ["r²SCAN+rVV10 single point with band energies, 11 runs (12 atoms, 128 k-points, spin-polarised): from 39 s (bands at 84 k-points) to 3.0 min (bands at 247 k-points) on 16 vCPUs, summing to 23 min.", "BoltzTraP2, band interpolation and Boltzmann transport, 2 runs (12 atoms, 31 bands): 6 s (181 irreducible k-points) and 10 s (550 irreducible k-points) on 4 vCPUs (AMD EPYC).", "Together these used 6.1 vCPU-hours."]}}